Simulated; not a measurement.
{"fragment": "I", "formula": "I", "covered_by": "PF3*, 7 in the cell, or 4.4 a nm²", "face": "PtSi(011)", "about": "Part of a network of reactions for the thermal atomic layer deposition of PtSi on itself. The slab was cut from the crystal at rev-vdW-DF2's lattice (a = 5.657, b = 3.626, c = 5.967 Å), and is 8.2 Å thick, with its lowest 50% of atoms held and Si outermost. In rev-vdW-DF2 it had the lowest surface energy of 37 endings of 9 low-index faces that aren't polar, each in its smallest cell, at chemical potentials midway between those of the film's equilibria with its two neighbouring solids. In rev-vdW-DF2's tests of this slab with Cl, CO and an adatom, a finer k-mesh than the energies' moved an energy of adsorption by up to 0.02 eV (1.4%), and more held layers by 0.11 eV (9.7%), where the percentages are of those energies' mean size.", "method": "Plane-wave PAW DFT in our DFT code. rev-vdW-DF2 made the structures and vibrations, from starts that learned potentials proposed, and r²SCAN+rVV10, optB88-vdW and RPBE are single points on those structures. optB88-vdW is close kin to rev-vdW-DF2, so their agreement shows little. RPBE has no dispersion, so it binds large fragments too weakly, to the slab and to each other. A star marks what is adsorbed. Energies are electronic, with no zero-point energy unless they say so. PET-MAD ran with D3 dispersion. The slab is Pt48Si48, with its lowest 48 atoms held, in a cell of 1.58 nm² by 25 Å, with a dipole correction. Its k-mesh is 2×2 shifted for structures and 2×2 shifted for energies, which are extrapolated from a Gaussian smearing of 0.2 eV. Each energy had a search for lower electronic states. rev-vdW-DF2's also tested for a magnet, and the other methods have spin only where it found one. In a bond or a structure the slab's atoms are marked (s) and the layer's (l), and z is from the slab's highest atom under the layer alone. Atoms count as bonded within 1.22 times the sum of their covalent radii plus 0.1 Å, and hollows of different stacking aren't told apart. Wavenumbers are with the slab held still, so by the reduced mass the stretch of a bond to one of its atoms is too low, by up to about half where that atom is much the lighter. The layer is held still too, so the stretch of a heavy atom's bond to one of its light atoms can be several times too low. The layer's copies are spectators, and whatever the equation names is added to them. Every structure has that same count, which stay whole on the slab but are arranged anew, and its energy is taken against the layer alone, as its own search arranged it, which needn't be the lowest way. What is added can squeeze the spectators into the rest of a small cell, which can cost more than on a wide face at this coverage. Only a metal atom that is added, bare or in a complex, may bond to spectators, and not if one of its ligands is their like. Any other bond to one counts as another species, and so as another step. Whether such a layer would form, or last at a process's temperature, isn't tested here.", "the_layer_alone_in_rev-vdW-DF2": {"copies_by_their_bonds": {"P to 1 Pt": 3, "P to 1 Si": 2, "P to 2 Si": 2}}, "known_errors": ["Against 9 binding energies of H, O and small molecules on Ru, Rh and Ir, derived from measurements, the mean absolute error was 0.33 eV (29% of the mean size) in rev-vdW-DF2, 0.49 (43%) in r²SCAN+rVV10, 0.33 (29%) in optB88-vdW and 0.29 (25%) in RPBE. In rev-vdW-DF2, all of them were too strong. RPBE's error is mostly that of NH₃ and two alkanes, which it binds too weakly or not at all. In rev-vdW-DF2, 7 differences between them of over 0.2 eV (0.61 on average) were 25% off, and 100% had the right sign. So rev-vdW-DF2 missed our pass mark (0.2 eV and 25%, with differences under 50% off and 85% right in sign). Trends between faces are barely tested. No measured case had a halogen, a precursor or a large ligand, or was on Mo or a compound.", "That check is of clean faces. Among spectators only two values were checked, water's binding among O on Ru and CO's barrier to burning among O on Rh (with 0.44 of a layer, against the measured 0.5), and the mean absolute error was 0.18 eV (20% of the mean size) in rev-vdW-DF2, 0.33 (37%) in r²SCAN+rVV10, 0.18 (21%) in optB88-vdW and 0.27 (30%) in RPBE. These are too few for a pass.", "A lower arrangement may exist. A fragment that is no step's reactant has seldom had such a start.", "Of 161 random states and tops on covered faces, a search twice as long from another seed found one lower by over 0.1 eV for 29 (18%), by 1.12 eV at most, and only a higher one for 25. It found one for 1 of the 2 that had none.", "In 14 random cases with no spin in the narrower cells, VASP's r²SCAN+rVV10 gave the saddles' heights over their two ends within 0.008 eV of this program's on average (1.0% of their mean size), and 0.04 eV at worst."], "search": "The learned potential PET-MAD relaxed 60 starts, and then 32 changes to the lowest. Some were set aside, as a spectator rose out of contact with the slab (23 starts); it bonded to a spectator (1 start). Another learned potential relaxed the lowest again. DFT relaxed 5 of the proposed structures.", "reaction": "I(g) → I*", "its_energy_eV": {"covered": {"r²SCAN+rVV10": -2.15, "optB88-vdW": -2.31, "RPBE": -1.38, "signs": "agree"}, "clean": {"rev-vdW-DF2": -2.73, "r²SCAN+rVV10": -2.89, "optB88-vdW": -2.72, "RPBE": -2.31}}, "rise_from_the_clean_face_eV": {"r²SCAN+rVV10": 0.73, "optB88-vdW": 0.41, "RPBE": 0.94, "signs": "agree"}, "in_rev-vdW-DF2": {"bonded": "I to 1 Si", "bonded_on_the_clean_face": "I to 1 Si", "bonds_to_the_slab_Å": {"I1–Si(s)": [2.52]}, "bader_charge_e": -0.37, "work_function_eV": {"the_layer_alone": 5.33, "with_it": 5.2}, "to_the_nearest_spectators_Å": ["I1–F(l) 3.59", "I1–F(l) 3.60", "I1–P(l) 3.66"], "structure_Å": "I1 0.00 0.00 2.36; Si(s) -0.33 -0.54 -0.08; F(l) 1.42 -3.29 2.12; F(l) -0.62 3.52 1.98; P(l) -3.21 -1.50 1.43"}, "notes_on_the_results": {"doubts": ["In rev-vdW-DF2 2 of 5 starts of I* didn't stay as they were. The lowest of those bonded to a spectator, or changed or pushed off one, 0.37 eV above the given state."]}, "run_times": ["a search for a fragment's layers with the learned potential PET-MAD (144 atoms): 4,446 s on 16 vCPUs (AMD EPYC).", "anneals by molecular dynamics, and relaxations with a learned potential, and not DFT (124 atoms): 162 s on one shared H100.", "relaxations with a learned potential, and not DFT, 2 runs (124 to 125 atoms): 2 s each on one shared H100.", "rev-vdW-DF2 relaxation of a slab in our DFT code, 10 runs (124 to 125 atoms): 277 to 1,339 s each on 16 vCPUs (AMD EPYC, Intel Xeon).", "rev-vdW-DF2 single point on a slab in our DFT code, with a search for lower electronic states, 5 runs (124 to 125 atoms): 98 to 471 s each on 16 vCPUs (AMD EPYC, Intel Xeon).", "a search for a fragment's poses with the learned potential PET-MAD (97 atoms): 67 s on 16 vCPUs (AMD EPYC).", "a search for a fragment's poses among spectators with the learned potential PET-MAD (125 atoms): 652 s on 16 vCPUs (AMD EPYC).", "r²SCAN+rVV10 single point on a slab in our DFT code, with a search for lower electronic states, 3 runs (124 to 125 atoms): 221 to 312 s each on 16 vCPUs (AMD EPYC, Intel Xeon).", "optB88-vdW single point on a slab in our DFT code, with a search for lower electronic states, 3 runs (124 to 125 atoms): 46 to 157 s each on 16 vCPUs (AMD EPYC, Intel Xeon).", "RPBE single point on a slab in our DFT code, with a search for lower electronic states, 3 runs (124 to 125 atoms): 43 to 61 s each on 16 vCPUs (AMD EPYC, Intel Xeon).", "rev-vdW-DF2 force constants of an adsorbate by finite differences in our DFT code (125 atoms): 249 s on 16 vCPUs (Intel Xeon)."]}